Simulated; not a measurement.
{"material": "ScB₂ on α-Ga₂O₃(11-20)", "family": "contacts to zinc oxide and gallium oxide", "design": {"semiconductor": "alpha-Ga2O3", "face": "(11-20)", "contact": "ScB2"}, "name": "ScB₂ on α-Ga₂O₃(11-20)", "semiconductor": "alpha-Ga2O3", "semiconductor_face": "(11-20)", "contact": "ScB2", "contact_structure": "relaxed from COD 1510831", "contact_space_group": "P6/mmm", "spin": "none, so any magnetic order is left out", "terminating_element": null, "segregated_element": null, "method": "Periodic cells of alternating semiconductor and contact, each with two interfaces and its own orientation of the contact, which takes the strain. The learned potential PET-MAD chose each cell's endings and arrangement. Our DFT code then relaxed all but the semiconductor's middle in r²SCAN (PAW, 480 eV). A barrier joins r²SCAN's Fermi level to the bulk's HSE06 band edges through the electrostatic potential in that middle, with spin–orbit coupling in the valence edge. It and the interface energy are means of the cell's two interfaces. The interface energy is against the bulk semiconductor and the strained contact, whose strain energy is the learned potential's, at the chemical potentials given, which are in the middle of any range that is left free, and against the pure element for any added atoms. That with no reservoir has each cell at the potentials that favour it least, of those that the two crystals allow. A relaxation has settled once its forces are under 0.12 eV/Å and the next step promises under 0.03 eV, or once they are under 0.35 eV/Å and two steps have gained under 0.03 eV.", "check_against_measurements": {"summary": "This method failed its comparison with measurements on such contacts. Against published electron barriers of 28 contacts on ZnO and β-Ga₂O₃, it was 0.57 eV off (root mean square), and 0.28 eV too low on average. The difference between two contacts was 0.75 eV off, which is worse than the 0.25 eV of predicting none, as it makes barriers vary with the metal far more than measured ones do. Compounds and interface energies are unchecked. That comparison came before the search was made to favour stoichiometric faces, and a rerun of most of its cases was still worse than predicting none. The calculated gaps of ZnO and β-Ga₂O₃ are only 2.50 and 4.19 eV, against a measured 3.35 (as quoted in Allen's thesis, University of Canterbury, 2008) and 4.88 (as quoted by Mock et al., Physical Review B 96, 245205, 2017), so hole barriers are probably too low. So these values are this method's, and aren't known to be a real contact's.", "properties": {}}, "notes": ["every interface is clean and at 0 K; the search lets the outer 3 to 4 Å of each crystal mix, which for a reactive metal can take up most or all of the contact, as that may be only 11 Å thick", "the search is short and can miss the lowest arrangement, and the barriers have no image lowering or band bending", "the k-mesh is shifted to leave out the zone's centre, so states at a band's very edge aren't sampled; a negative barrier means that the Fermi level lies in the band, and its size is rough", "VASP supplied the band edges' small steps from the k-mesh to the true extrema, and the spin–orbit shift", "in choosing the cells, any more or less O than a stoichiometric face has was priced at whichever end of the semiconductor's range of chemical potentials favours it least"], "caution": "Some of these results are doubtful; see the notes after them.", "electron_barrier_eV": 0.39, "hole_barrier_eV": 4.24, "hse06_band_gap_eV": 4.62, "interface_energy_J_per_m2": -3.86, "interface_energy_with_no_reservoir_J_per_m2": 0.57, "values_are": "means over the cells", "cells_without_a_result": 0, "barrier_standard_error_eV": 1.04, "barrier_standard_error_is": "from the difference between a cell's two interfaces", "chemical_potentials_against_the_elements_eV": {"Ga": -2.59, "O": -1.72, "Sc": -1.37, "B": -0.69}, "cells": [{"contact_face": "(11-20)", "contact_strains_percent": [5.9, -4.8], "area_angstrom2": 38.7, "formula": "B30Ga32O58Sc18", "electron_barrier_eV": 0.39, "hole_barrier_eV": 4.24, "interface_energy_J_per_m2": -3.86, "rough_electron_barriers_at_the_semiconductors_upper_and_lower_faces_from_the_field_in_its_middle_eV": [-0.65, 1.43], "k_mesh": [6, 4, 1], "largest_force_eV_per_angstrom": 0.088, "relaxation_settled": true, "thickest_mixed_layer_angstrom": 1.5, "contact_atoms": 48, "contact_atoms_over_3.6_angstrom_from_the_semiconductors": 21, "structure_from_the_learned_potential": {"lattice_angstrom": [[5.325, 0.0, 0.0], [0.659, 7.264, 0.0], [-0.889, 1.002, 36.199]], "species": ["Sc", "B", "Sc", "B", "B", "B", "B", "B", "B", "B", "Sc", "Sc", "O", "O", "Sc", "Sc", "B", "O", "O", "O", "O", "O", "O", "Ga", "Ga", "Ga", "Ga", "O", "O", "O", "O", "O", "O", "Ga", "Ga", "Ga", "Ga", "O", "O", "O", "O", "O", "O", "Ga", "Ga", "Ga", "Ga", "O", "O", "O", "O", "O", "O", "Ga", "Ga", "Ga", "Ga", "O", "O", "O", "O", "O", "O", "Ga", "Ga", "Ga", "Ga", "O", "O", "O", "O", "O", "O", "Ga", "Ga", "Ga", "Ga", "O", "O", "O", "O", "O", "O", "Ga", "Ga", "Ga", "Ga", "O", "O", "O", "O", "O", "O", "Ga", "Ga", "Ga", "Ga", "O", "O", "O", "O", "O", "O", "B", "Sc", "Sc", "O", "O", "Sc", "Sc", "B", "B", "B", "B", "B", "B", "B", "Sc", "Sc", "B", "Sc", "Sc", "B", "B", "B", "B", "Sc", "Sc", "B", "B", "B", "B", "Sc", "Sc", "B", "B", "B", "B"], "cartesian_positions_angstrom": [[2.141, 4.191, -14.888], [5.796, 5.96, -14.868], [1.724, 0.514, -14.848], [3.761, 2.322, -14.856], [4.029, 5.965, -14.864], [5.491, 2.399, -14.824], [2.84, 2.276, -13.448], [1.159, 2.453, -13.394], [1.4, 5.995, -13.411], [3.075, 5.959, -13.414], [4.312, 0.336, -13.239], [4.768, 4.216, -13.106], [0.89, 3.109, -12.125], [3.444, 1.908, -12.101], [1.533, 1.003, -11.316], [2.091, 4.819, -11.309], [3.877, 2.46, -10.711], [3.898, 3.893, -10.77], [2.376, 6.558, -10.403], [5.072, 1.708, -10.356], [2.781, 1.897, -9.809], [1.158, 4.254, -9.536], [5.128, 6.456, -9.462], [4.614, 4.726, -8.854], [4.254, 0.901, -8.737], [1.627, 6.2, -8.685], [1.295, 2.634, -8.617], [4.726, 2.941, -8.045], [0.885, 0.781, -8.022], [3.141, 5.407, -7.814], [0.519, 5.432, -7.193], [3.52, 0.697, -7.022], [2.127, 2.92, -6.971], [4.361, 6.185, -6.24], [4.031, 2.591, -6.26], [1.976, 4.686, -6.205], [1.643, 1.045, -6.211], [3.87, 4.347, -5.494], [2.46, 6.543, -5.499], [5.484, 1.816, -5.287], [2.829, 1.812, -4.739], [1.204, 4.341, -4.496], [5.119, 6.553, -4.514], [1.357, 2.582, -3.738], [4.298, 1.05, -3.738], [4.627, 4.682, -3.738], [1.687, 6.214, -3.738], [0.873, 0.713, -2.982], [4.781, 2.919, -2.982], [3.157, 5.448, -2.76], [5.819, 5.448, -2.225], [3.536, 0.713, -2.003], [2.119, 2.919, -2.003], [4.349, 6.214, -1.246], [1.965, 4.682, -1.246], [1.635, 1.05, -1.246], [4.019, 2.582, -1.246], [3.865, 4.345, -0.489], [2.449, 6.551, -0.489], [5.49, 1.816, -0.267], [2.827, 1.816, 0.267], [1.203, 4.345, 0.489], [5.111, 6.551, 0.489], [1.357, 2.582, 1.246], [4.298, 1.05, 1.246], [4.627, 4.682, 1.246], [1.687, 6.214, 1.246], [0.873, 0.713, 2.003], [4.781, 2.919, 2.003], [3.157, 5.448, 2.225], [0.494, 5.448, 2.76], [3.536, 0.713, 2.982], [2.119, 2.919, 2.982], [4.349, 6.214, 3.738], [1.965, 4.682, 3.738], [1.635, 1.05, 3.738], [4.019, 2.582, 3.738], [3.858, 4.34, 4.524], [2.456, 6.558, 4.529], [5.488, 1.812, 4.751], [2.831, 1.813, 5.299], [1.217, 4.371, 5.522], [5.102, 6.54, 5.537], [1.347, 2.589, 6.189], [1.697, 6.212, 6.239], [4.62, 4.702, 6.212], [4.27, 1.046, 6.275], [0.836, 0.702, 7.009], [4.822, 2.951, 6.996], [3.188, 5.518, 7.275], [0.62, 5.483, 7.874], [2.168, 2.861, 7.981], [3.532, 0.737, 8.112], [1.586, 1.123, 8.651], [2.04, 4.573, 8.756], [4.184, 2.651, 8.743], [4.41, 6.11, 8.758], [3.81, 4.349, 9.457], [2.452, 6.983, 9.922], [0.255, 1.933, 9.738], [1.309, 4.493, 10.499], [4.705, 6.78, 10.529], [2.795, 1.51, 11.227], [2.811, 0.123, 10.934], [1.082, 6.22, 11.401], [1.118, 2.786, 11.414], [2.988, 6.64, 12.256], [4.707, 3.325, 12.44], [3.57, 1.641, 13.257], [3.856, 5.061, 13.39], [-0.132, -0.276, 13.582], [2.228, 6.956, 13.561], [1.884, 3.34, 13.669], [0.2, 3.331, 13.67], [4.266, -0.259, 15.009], [2.515, -0.296, 15.023], [2.828, 3.335, 15.072], [0.897, 1.503, 15.088], [1.215, 5.177, 15.08], [4.602, 3.338, 15.117], [3.884, 5.165, 16.629], [3.549, 1.527, 16.626], [0.166, 3.334, 16.66], [-0.168, -0.286, 16.626], [1.938, 3.344, 16.661], [1.609, -0.285, 16.613], [1.22, 5.162, 18.196], [0.886, 1.53, 18.204], [2.832, 3.338, 18.219], [2.496, -0.293, 18.185], [4.602, 3.349, 18.223], [4.267, -0.284, 18.189], [3.886, 5.173, 19.77], [3.546, 1.52, 19.765], [0.174, 3.344, 19.798], [-0.177, -0.298, 19.747], [1.948, 3.353, 19.789], [1.596, -0.29, 19.747]]}, "structure_relaxed_in_r2scan": {"lattice_angstrom": [[5.325, 0.0, 0.0], [0.659, 7.264, 0.0], [-0.902, 0.984, 36.159]], "species": ["Sc", "B", "Sc", "B", "B", "B", "B", "B", "B", "B", "Sc", "Sc", "O", "O", "Sc", "Sc", "B", "O", "O", "O", "O", "O", "O", "Ga", "Ga", "Ga", "Ga", "O", "O", "O", "O", "O", "O", "Ga", "Ga", "Ga", "Ga", "O", "O", "O", "O", "O", "O", "Ga", "Ga", "Ga", "Ga", "O", "O", "O", "O", "O", "O", "Ga", "Ga", "Ga", "Ga", "O", "O", "O", "O", "O", "O", "Ga", "Ga", "Ga", "Ga", "O", "O", "O", "O", "O", "O", "Ga", "Ga", "Ga", "Ga", "O", "O", "O", "O", "O", "O", "Ga", "Ga", "Ga", "Ga", "O", "O", "O", "O", "O", "O", "Ga", "Ga", "Ga", "Ga", "O", "O", "O", "O", "O", "O", "B", "Sc", "Sc", "O", "O", "Sc", "Sc", "B", "B", "B", "B", "B", "B", "B", "Sc", "Sc", "B", "Sc", "Sc", "B", "B", "B", "B", "Sc", "Sc", "B", "B", "B", "B", "Sc", "Sc", "B", "B", "B", "B"], "cartesian_positions_angstrom": [[2.165, 4.236, -14.865], [5.819, 6.014, -14.863], [1.731, 0.519, -14.818], [3.797, 2.355, -14.822], [4.041, 5.988, -14.876], [5.526, 2.417, -14.802], [2.875, 2.302, -13.408], [1.205, 2.496, -13.367], [1.397, 6.028, -13.368], [3.097, 5.968, -13.384], [4.292, 0.314, -13.188], [4.802, 4.258, -13.075], [0.875, 3.084, -12.082], [3.481, 1.927, -12.048], [1.553, 1.009, -11.342], [2.085, 4.872, -11.316], [3.887, 2.461, -10.673], [3.889, 3.901, -10.684], [2.352, 6.584, -10.35], [5.091, 1.72, -10.282], [2.782, 1.882, -9.762], [1.161, 4.273, -9.5], [5.101, 6.445, -9.406], [4.572, 4.694, -8.918], [4.225, 0.891, -8.728], [1.599, 6.182, -8.667], [1.277, 2.618, -8.634], [4.734, 2.96, -8.0], [0.869, 0.77, -7.98], [3.146, 5.405, -7.773], [0.536, 5.448, -7.135], [3.522, 0.702, -6.982], [2.117, 2.908, -6.952], [4.36, 6.173, -6.253], [4.029, 2.59, -6.265], [1.981, 4.678, -6.21], [1.637, 1.041, -6.219], [3.864, 4.337, -5.462], [2.474, 6.551, -5.461], [5.481, 1.815, -5.253], [2.826, 1.814, -4.705], [1.209, 4.343, -4.47], [5.115, 6.546, -4.487], [1.357, 2.582, -3.738], [4.298, 1.05, -3.738], [4.627, 4.682, -3.738], [1.687, 6.214, -3.738], [0.873, 0.713, -2.982], [4.781, 2.919, -2.982], [3.157, 5.448, -2.76], [5.819, 5.448, -2.225], [3.536, 0.713, -2.003], [2.119, 2.919, -2.003], [4.349, 6.214, -1.246], [1.965, 4.682, -1.246], [1.635, 1.05, -1.246], [4.019, 2.582, -1.246], [3.865, 4.345, -0.489], [2.449, 6.551, -0.489], [5.49, 1.816, -0.267], [2.827, 1.816, 0.267], [1.203, 4.345, 0.489], [5.111, 6.551, 0.489], [1.357, 2.582, 1.246], [4.298, 1.05, 1.246], [4.627, 4.682, 1.246], [1.687, 6.214, 1.246], [0.873, 0.713, 2.003], [4.781, 2.919, 2.003], [3.157, 5.448, 2.225], [0.494, 5.448, 2.76], [3.536, 0.713, 2.982], [2.119, 2.919, 2.982], [4.349, 6.214, 3.738], [1.965, 4.682, 3.738], [1.635, 1.05, 3.738], [4.019, 2.582, 3.738], [3.861, 4.344, 4.51], [2.447, 6.552, 4.505], [5.488, 1.815, 4.722], [2.827, 1.811, 5.266], [1.209, 4.363, 5.491], [5.097, 6.546, 5.504], [1.338, 2.583, 6.196], [1.686, 6.209, 6.239], [4.614, 4.703, 6.233], [4.259, 1.044, 6.282], [0.838, 0.7, 6.979], [4.804, 2.937, 6.97], [3.171, 5.518, 7.241], [0.574, 5.462, 7.815], [2.133, 2.853, 7.946], [3.539, 0.744, 8.071], [1.584, 1.108, 8.656], [2.003, 4.554, 8.749], [4.197, 2.616, 8.759], [4.38, 6.095, 8.773], [3.784, 4.318, 9.398], [2.478, 6.909, 9.827], [0.268, 1.909, 9.721], [1.246, 4.481, 10.437], [4.726, 6.757, 10.492], [2.783, 1.495, 11.101], [2.816, 0.091, 10.895], [1.096, 6.187, 11.424], [1.136, 2.788, 11.431], [2.991, 6.657, 12.189], [4.722, 3.306, 12.411], [3.577, 1.668, 13.191], [3.834, 5.051, 13.342], [-0.138, -0.267, 13.556], [2.222, 6.979, 13.54], [1.903, 3.346, 13.626], [0.211, 3.352, 13.657], [4.274, -0.254, 15.001], [2.514, -0.307, 14.982], [2.839, 3.36, 15.063], [0.904, 1.518, 15.044], [1.218, 5.189, 15.027], [4.609, 3.366, 15.09], [3.887, 5.173, 16.6], [3.557, 1.539, 16.596], [0.178, 3.356, 16.634], [-0.163, -0.262, 16.604], [1.947, 3.356, 16.642], [1.612, -0.275, 16.577], [1.222, 5.173, 18.171], [0.9, 1.547, 18.182], [2.845, 3.355, 18.2], [2.505, -0.28, 18.148], [4.612, 3.361, 18.199], [4.264, -0.272, 18.163], [3.896, 5.174, 19.755], [3.549, 1.534, 19.746], [0.196, 3.364, 19.772], [-0.17, -0.275, 19.724], [1.96, 3.366, 19.775], [1.6, -0.28, 19.708]]}}], "notes_on_the_results": {"notes": ["in cell 1 one or more of the contact's atoms have at least four O neighbours, as in their oxide, which the mixed layer's thickness can miss; the barrier is that of this reacted interface", "in cell 1 the two interfaces together hold much more O than the semiconductor's formula gives, as the search could add and remove atoms; a real contact with less O to draw on could have another barrier", "at electron barriers under 0.27 eV the Fermi level is inside r²SCAN's own conduction band, whose electrons may hold the barrier up", "in its cell the two crystals have mixed, so the interface isn't abrupt: the barrier there is that of the mixed layer found, and not of the contact's own crystal and face, and the interface energy includes the heat of that reaction, as far as this thin cell and short search let it go", "the search could add or remove atoms at the chemical potentials given, as if from a reservoir, and the interface energy includes what that gained; had the two crystals been their only source, with pure elements left over, the same cells would give 0.57 J/m², or less if those elements reacted in turn"]}, "run_times": ["structure search with the learned potential PET-MAD (138 atoms): 653 s on 16 vCPUs (AMD EPYC).", "r²SCAN relaxation in our DFT code (138 atoms): 207 s on 16 vCPUs (AMD EPYC).", "r²SCAN single point in our DFT code (138 atoms): 363 s on 16 vCPUs (AMD EPYC)."]}